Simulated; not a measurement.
{"property": "core-level binding energies and their shifts (XPS)", "surface": "Ru(0001), with a quarter layer of O in hcp hollows (2×2)", "species": "TiF4 (titanium tetrafluoride), adsorbed whole. Its Ti is bonded to 1 O of the surface; 2 of its F are each bonded to 1 Ru of the surface. Within the slab 1 Ru–O bond opened.", "structure_from": "r²SCAN+rVV10 in our DFT code relaxed it, after a search with a learned potential. It's the lowest structure found in which the adsorbate stays whole, and its reactions, which may lead lower, weren't searched for. In that functional it lies at -1.17 eV from the clean slab and the free adsorbate.", "series": ["Core levels after adsorption of compounds of Ti on Ru(0001), with a quarter layer of O in hcp hollows (2×2), changing the ligands", "Core levels after adsorption of the compounds MF4 on Ru(0001), with a quarter layer of O in hcp hollows (2×2), changing the central atom M", "Core levels after adsorption of TiF4 on the metals, nitrides and oxides that meet in selective deposition, changing the surface", "Core levels after adsorption of TiF4 on Ru(0001), changing how the surface is ended"], "slab": "The slab was cut from the bulk crystal, with 4 atomic layers. The lowest 2 are held at the bulk's places. Here its cell has 64 Ru, 4 O, Ti and 4 F in all, on 1.01 nm², which makes 0.99 of the added species per nm².", "definition": "A binding energy is the energy that takes one electron out of that atom's core shell, with the other electrons relaxed and the nuclei held, as in the main line of an X-ray photoelectron spectrum (XPS). It counts from the Fermi level. For a shift from a gas, the clean face's work function is added. A shift is this line less the other, so that a positive one is a higher binding energy. Its initial-state part is the change in the depth of the shell's Kohn–Sham level without a hole, and its final-state part is the rest, which is negative where the hole is better screened. Satellites, multiplets and vibrations are left out.", "method": "Plane-wave PAW DFT in VASP 6.6.1, in r²SCAN, RPBE and PBEsol, all on that one structure, with a cutoff of 450 eV, real-space projectors, Gaussian smearing of 0.15 eV, a shifted 3×3 mesh, and the Coulomb kernel cut off across the vacuum. The PAW files are Ru, O, Ti_sv and F. Each energy is the difference of two self-consistent total energies, with and without the hole (ΔSCF). The hole is spherical and has no spin, and the rest of the core is frozen. The runs have no spin. The electron goes to the Fermi level. Our own classical correction, for a charge and its mirror image with the calculated dipole, takes out the repulsion of the hole's periodic images. Charges are Bader's, from critic2, and count the hole's own. They're only a rough guide to a shift, since a hole makes its atom's basin swell, and the border between two atoms of one element moves easily. So a species' gain of Bader electrons overstates what the hole draws from the slab, most of all where its atom is bonded to the surface. A bond here is a distance within about 0.4 Å of the sum of two covalent radii.", "scale": "The calculation gives only differences, so each functional is made to match one measured line of each element, which no shift depends on: Ti 2p3/2 at 453.8 eV from the Fermi level in titanium (as given by the X-Ray Data Booklet); F 1s at 694.31 eV in HF gas (as given by Beach, 1985); Ru 3d5/2 at 280 eV from the Fermi level in ruthenium (as given by the X-Ray Data Booklet); O 1s at 539.9 eV in H2O gas (as given by Ozaki et al., 2016).", "known_errors": "Our lab check was on faces of metals, clean and with atoms or small molecules. r²SCAN missed 19 measured shifts of the substrate's own top atoms by 0.07 eV on average, or 20% of their mean size (RPBE by 0.06 eV and PBEsol by 0.06 eV), and by 0.1 at most, and had the right sign in 15 of the 15 of 0.2 eV or more. It missed 34 binding energies by 0.20 eV on average, or 0.05% (RPBE by 0.26 eV and PBEsol by 0.27 eV), and by 0.7 at most. In a change of those from one species or surface to another it missed by 0.29 eV, or 23% of the changes' mean size. That met our own marks. It had no case like this one, with such a species on this sort of substrate, so these values' errors may be larger. A transition metal's own line in a compound is less sure: r²SCAN missed 6 measured shifts of Ti, Cr, Fe and Co between gases by 0.45 eV on average, or 18% (HSE06 by 0.30 eV). The scale of Ti is set in a metallic crystal, and carries over to other materials less well. On such scales r²SCAN's binding energies of gases were off from measurements by -0.1 to +0.1 eV for Sn, -1.2 to -0.3 eV for Ti, -1.1 to -0.3 eV for Cr, +0.3 to +0.4 eV for Fe and +0.2 to +0.9 eV for Co (at most 0.3%), and no other element was tested. A distance between such a line and another element's has that error too, and shifts between like compounds should be surer. On the molecules by which we chose the PAW files, r²SCAN's shifts differed on average from those of all-electron PySCF, whose whole core relaxes, by 0.09 eV for Ti (3%; 3 molecules; 0.10 eV in the final-state part alone), 0.03 eV for F (3%; 8 molecules; 0.01 eV in the final-state part alone), 0.34 eV for Ru (5%; 3 molecules; 0.07 eV in the final-state part alone) and 0.03 eV for O (2%; 8 molecules; 0.05 eV in the final-state part alone). In tests on Al, Cu or Ru, a line moved by 0.02 eV on average and 0.07 at most with the holes twice as far apart, at the same coverage (6 holes, in PBEsol); by 0.01 eV on average and 0.02 at most with a finer k-mesh (6 holes, in PBEsol); by 0.04 eV on average and 0.14 at most with a cutoff of 600 eV and exact projectors (6 holes, in r²SCAN). At the top of a tall species the holes' distance moved one by 0.11 eV. No thicker slab of a metal was tested. No shift of a surface species from a free molecule was checked against measurements, and such a one also has the error of the face's vacuum level. The lines are for this coverage, and include the field of the species in the other cells. In three PBEsol tests outside metals, a quarter of the coverage moved a line by 0.14 to 0.37 eV, or 14 to 27% of the species' change to the vacuum level. A line also depends on its structure: bonds 0.02 Å shorter moved one molecule's Hf 4f by 0.22 eV.", "substrate": {"about": "Its own lines are of a hole in a supercell of 96 atoms of the bulk crystal, at the slab's calculated lattice. The scales' crystals have lattices of their own, so even a pure metal's line can differ a little from the one that sets its scale.", "binding_energy_eV": {"Ru 3d5/2": {"r²SCAN": 279.99, "RPBE": 280.0, "PBEsol": 279.99}}, "clean_face's_work_function_eV": {"r²SCAN": 5.21, "RPBE": 5.02, "PBEsol": 5.3}, "work_function_with_the_species_in_r²SCAN_eV": 5.96}, "lines": [{"line": "Ti 2p3/2", "atom": "Ti1", "which_is": "Ti in TiF4, bonded to 4 F, and to O of the surface", "atoms_like_it_with_itself": 1, "bond_lengths_ang": {"F": [1.75, 1.79, 1.94, 1.98], "surface O": [1.87]}, "height_over_the_clean_face's_outermost_heavy_atom_ang": 1.5, "doubt": "So cases with and without spin compare poorly.", "binding_energy_eV": {"RPBE": 456.44, "PBEsol": 456.38}, "shifts": [{"from": "free TiF4's Ti bonded to 4 F", "eV": {"RPBE": -5.46, "PBEsol": -5.26}, "initial-state_part_in_r²SCAN_eV": -0.83, "final-state_part_in_r²SCAN_eV": -4.72}], "in_r²SCAN": {"bader_charge_without_and_with_the_hole_e": [2.34, 2.04], "species'_gain_of_bader_electrons_with_the_hole": 1.1, "correction_for_the_hole's_images_already_included_eV": 0.0}}, {"line": "F 1s", "atom": "F2", "which_is": "F in TiF4, bonded to Ti, and to Ru of the surface", "atoms_like_it_with_itself": 2, "bond_lengths_ang": {"Ti": [1.98], "surface Ru": [2.09]}, "height_over_the_clean_face's_outermost_heavy_atom_ang": 0.9, "binding_energy_eV": {"r²SCAN": 683.75, "RPBE": 683.67, "PBEsol": 683.78}, "shifts": [{"from": "free TiF4's F bonded to Ti", "eV": {"r²SCAN": -3.86, "RPBE": -3.93, "PBEsol": -3.73}, "initial-state_part_in_r²SCAN_eV": -0.94, "final-state_part_in_r²SCAN_eV": -2.92}], "in_r²SCAN": {"bader_charge_without_and_with_the_hole_e": [-0.69, -0.03], "species'_gain_of_bader_electrons_with_the_hole": 0.43, "range_of_the_like_atoms'_initial-state_shifts_from_this_one_eV": [0.0, 0.23], "correction_for_the_hole's_images_already_included_eV": -0.02}}, {"line": "F 1s", "atom": "F3", "which_is": "F in TiF4, bonded to Ti", "atoms_like_it_with_itself": 2, "bond_lengths_ang": {"Ti": [1.79]}, "height_over_the_clean_face's_outermost_heavy_atom_ang": 1.8, "binding_energy_eV": {"r²SCAN": 683.55, "RPBE": 683.51, "PBEsol": 683.53}, "shifts": [{"from": "free TiF4's F bonded to Ti", "eV": {"r²SCAN": -4.06, "RPBE": -4.09, "PBEsol": -3.98}, "initial-state_part_in_r²SCAN_eV": -1.39, "final-state_part_in_r²SCAN_eV": -2.67}], "in_r²SCAN": {"bader_charge_without_and_with_the_hole_e": [-0.64, 0.01], "species'_gain_of_bader_electrons_with_the_hole": 0.5, "range_of_the_like_atoms'_initial-state_shifts_from_this_one_eV": [0.0, 0.31], "correction_for_the_hole's_images_already_included_eV": -0.06}}, {"line": "Ru 3d5/2", "atom": "Ru4", "which_is": "surface Ru bonded to 9 Ru, and to F of the species", "atoms_like_it_with_itself": 2, "bond_lengths_ang": {"Ru": "2.57 to 2.74", "species F": [2.16]}, "height_over_the_clean_face's_outermost_heavy_atom_ang": -1.2, "binding_energy_eV": {"r²SCAN": 279.77, "RPBE": 279.78, "PBEsol": 279.82}, "shifts": [{"from": "the substrate's own line", "eV": {"r²SCAN": -0.22, "RPBE": -0.21, "PBEsol": -0.18}, "initial-state_part_in_r²SCAN_eV": -0.16, "final-state_part_in_r²SCAN_eV": -0.06}], "in_r²SCAN": {"bader_charge_without_and_with_the_hole_e": [0.19, -0.11], "range_of_the_like_atoms'_initial-state_shifts_from_this_one_eV": [0.0, 0.17], "correction_for_the_hole's_images_already_included_eV": 0.0}}, {"line": "O 1s", "atom": "O5", "which_is": "surface O bonded to 2 Ru, and to Ti of the species", "atoms_like_it_with_itself": 1, "bond_lengths_ang": {"Ru": [2.06, 2.19], "species Ti": [1.87]}, "height_over_the_clean_face's_outermost_heavy_atom_ang": 0.4, "binding_energy_eV": {"r²SCAN": 530.04, "RPBE": 530.07, "PBEsol": 530.29}, "in_r²SCAN": {"bader_charge_without_and_with_the_hole_e": [-1.02, -0.71], "correction_for_the_hole's_images_already_included_eV": -0.01}}], "agreement_of_the_functionals": {"shifts_whose_sign_they_agree_on": 4, "shifts_whose_sign_they_disagree_on": 0, "their_mean_span": "0.16 eV, or 5% of the shifts' mean size"}, "clean_face's_top_atoms'_binding_energies_in_r²SCAN_eV": ["O bonded to 3 Ru, 0.0 Å deep: 530.12", "Ru bonded to O and 9 Ru, 1.1 Å deep: 280.10", "Ru bonded to 9 Ru, 1.2 Å deep: 279.49", "Ru bonded to 12 Ru, 3.2 Å deep: 280.20"], "structure": {"about": "In Å, with z along the outward normal. The atoms with lines are numbered, and the rest of the species and the slab's nearest atoms follow.", "cell_ang": [[10.788, 0.0, 0.0], [-5.394, 9.343, 0.0], [0.0, 0.0, 21.0]], "atoms": ["Ti1 0.00 0.00 0.00", "F2 -0.64 -1.76 -0.63", "F3 0.31 1.74 0.28", "Ru4 -2.07 0.57 -2.69", "O5 1.49 -0.28 -1.09", "F -1.79 0.48 -0.56", "F 0.29 -0.65 1.60", "Ru 0.65 0.60 -2.76", "Ru -0.79 -1.79 -2.72", "Ru 1.96 -1.73 -2.66", "Ru 3.25 0.57 -2.74", "Ru -2.11 -0.98 -4.75", "Ru -0.76 1.38 -4.76", "Ru -3.46 1.37 -4.72", "Ru -0.66 2.88 -2.65", "Ru -3.39 -1.81 -2.67", "Ru -4.80 0.68 -2.64", "Ru -3.53 2.88 -2.65", "O -4.79 -0.98 -1.53", "O -2.09 3.71 -1.55", "Ru 0.59 -4.06 -2.74", "Ru -2.12 -4.02 -2.67", "Ru 1.88 2.91 -2.67"]}, "run_times": ["the ground state of a slab in VASP, in PBEsol and then RPBE and then r²SCAN (73 atoms): 2,255 s on 16 vCPUs (Intel Xeon).", "a core hole of a slab in VASP, in PBEsol and then RPBE and then r²SCAN, 5 runs (73 atoms): 1,662 to 2,505 s each on 16 vCPUs (AMD EPYC)."]}